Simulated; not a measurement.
{"formula": "Y2PdGeSi", "space_group": "C2/m", "property": "a calculation that gave no result", "of": {"calculation": "magnetocrystalline anisotropy", "settings": {"functional": "r2SCAN", "self-consistent": false}}, "method": {"name": "magnetocrystalline anisotropy, for the crystal as relaxed in r²SCAN", "program": "dft"}, "notes": ["The remaining notes are on the crystal's structure and ground state.", "r²SCAN can give a metal moments that are too large, or that the real one lacks, and can choose the wrong order."], "structure": {"cell": {"a": 10.591, "b": 4.248, "c": 10.238, "beta": 118.11}, "sites": [["Y", "4i", 0.0032, 0, 0.3259], ["Y", "4i", 0.1865, 0, 0.1081], ["Pd", "4i", 0.2692, 0, 0.6308], ["Ge", "4i", 0.4799, 0, 0.1178], ["Si", "4i", 0.368, 0, 0.4358]], "relaxed_in": "r²SCAN", "starting_structure": "a calculated one from the Open Quantum Materials Database"}, "ground_state": {"method": "r²SCAN", "program": "dft", "energy_above_hull_meV_per_atom": 0, "magnetic_order": "ferromagnetic"}, "notes_on_the_results": {"notes": ["The anisotropy is not settled, since the spins' response to spin–orbit coupling could not be solved."]}, "run_times": {"this_calculation": ["r²SCAN single point with force-theorem magnetic anisotropy, stopped by an error (10 atoms, 240 k-points, spin-polarised): 49 s on 16 vCPUs (AMD EPYC)."]}}